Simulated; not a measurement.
{"formula": "HgNpSnI6", "space_group": "P312", "property": "effective masses", "method": {"name": "r²SCAN+rVV10 without spin–orbit coupling or phonons, as the bare bands' conductivity masses, averaged over each edge's carriers at 300 K", "program": "The DFT code and BoltzTraP2 26.3.1", "known_error": "We have no test on magnets or on bands as narrow as its electrons', whose masses depend strongly on the functional, and whose real carriers often hop as small polarons."}, "notes": ["A carrier's mass is the harmonic mean over directions.", "The distance to the next band is the least at one k-point, among the states within 0.1 eV of the edge.", "The masses are averaged over magnetic domains.", "The moments are held in their order, which a real crystal may have lost at 300 K. Another order, even of nearly the same energy, can halve or double a heavy mass.", "In reality an actinide's 5f bands are much changed by spin–orbit coupling and by correlation, which are left out, so the figures for any edge that is made of them are only a rough guide.", "The remaining notes are on the crystal's structure and ground state.", "A partly filled 5f shell has several states in r²SCAN, and a calculation can end in one that is up to 0.1 eV per atom above the lowest, with another gap and another ranking of the magnetic orders.", "The ground state's moments on neptunium are the spins alone, without the orbital moments that spin–orbit coupling brings. The real moments on neptunium, and their order, may be quite different, or they may vanish.", "r²SCAN puts the filled 5f levels of neptunium too high and the empty ones too low, so the real gap may be much wider than r²SCAN's, as it was by 1.5 to 2 eV in our tests of three dioxides.", "The ground state's band edges weren't searched for again with spin–orbit coupling, so its gap with that may be too wide. The ground state's two gaps alone don't show whether spin–orbit coupling has inverted the bands.", "r²SCAN+rVV10 can choose the wrong magnetic order, or give one to a crystal that really has none."], "caution": "Some of these results are doubtful; see the notes after them.", "structure": {"cell": {"a": 7.921, "c": 7.458}, "sites": [["Hg", "1a", 0, 0, 0], ["Np", "1d", "1/3", "2/3", 0.5], ["Sn", "1f", "2/3", "1/3", 0.5], ["I", "6l", 0.0133, 0.3688, 0.2646]], "relaxed_in": "r²SCAN+rVV10", "starting_structure": "a calculated one from the Alexandria database"}, "values": {"electron_mass_mₑ": 12, "electron_masses_by_direction_mₑ": {"in the ab plane": 9.5, "along c": 22}, "electron_density_of_states_mass_mₑ": 7.6, "effective_density_of_conduction_states_at_300_K_per_cm3": 5.2e+20, "distance_to_the_next_conduction_band_of_its_spin_eV": 0.03, "hole_mass_mₑ": 1.4, "hole_masses_by_direction_mₑ": {"in the ab plane": 1.3, "along c": 1.6}, "hole_density_of_states_mass_mₑ": 1.2, "effective_density_of_valence_states_at_300_K_per_cm3": 3.4e+19, "distance_to_the_next_valence_band_of_its_spin_eV": 0.19}, "ground_state": {"method": "r²SCAN+rVV10", "program": "dft", "energy_above_hull_meV_per_atom": 124, "magnetic_order": "antiferromagnetic"}, "notes_on_the_results": {"notes": ["The gap of these bands, 0.15 eV, is well under HSE06's, 0.28, so their edges may be other states than the real ones, or have other shapes.", "The magnetic cell is twice as large as the crystal's primitive cell. That folds the bands, so the next band can be the same one, brought from another wavevector.", "The remaining notes are on the crystal's structure and ground state.", "The crystal's relaxation moved far from the starting structure."]}, "run_times": {"this_property": ["r²SCAN+rVV10 single point with band energies, 5 runs (18 atoms, 162 k-points, spin-polarised): from 6.5 min (bands at 215 k-points) to 40 min (bands at 320 k-points) on 16 vCPUs, summing to 93 min.", "BoltzTraP2, band interpolation and Boltzmann transport (18 atoms, 12 bands, 381 irreducible k-points): 4 s on 4 vCPUs (AMD EPYC).", "Together these used 25 vCPU-hours."]}}